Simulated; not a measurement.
{"formula": "Sr2Mg3In2", "space_group": "C2/m", "property": "orbital make-up of the electronic states", "method": {"name": "r²SCAN, with Löwdin's projections of the states", "program": "our DFT code", "known_error": "In our tests on 61 crystals, our DFT code and VASP agreed within 0.05 eV on a centre and 1 point on a share nine times in ten, but another choice of orbitals often changes a share by 10 to 60% of itself, and typically moves a centre by 0.1 eV, or by 0.3 for an early metal's d and 0.7 for a metal's p."}, "notes": ["Our DFT code projects the states on free atoms' orbitals, made orthogonal by Löwdin's method, and our own script averages over energy, so counts and shares are approximate.", "A shell's centre is the mean energy of the middle 80% of its filled states, over all its element's atoms, and its marks are the means around their 10% and 90% points. Its count includes its share of the bonds, so a formally empty shell has one too.", "Energies are from the Fermi level, and states are counted down to −17 eV. A shell may have gaps between its marks, so its centre is a mean and needn't be a level. Weight in a distant band can pull a mark far out, and the centre too.", "Densities of states are of both spins, and are converged to about 5%, except beside narrow peaks and in dips. Those at the Fermi level are averaged over about 0.1 eV, so beside a steep edge they take in its tail.", "The rest of the states lies in shells that aren't named, such as most elements' outer s, or in no orbital, as between the atoms. Most metals' empty p shells aren't projected on, so their neighbours' counts and shares take in part of that weight.", "The empty d shell of Sr is projected on for the shares, and not for the counts.", "The d shell of Sr is wide enough to take in part of the neighbours' states, so its weight at the Fermi level can be too high.", "These states are calculated without spin–orbit coupling, which would split In 5p."], "caution": "The crystal's structure or ground state is in some doubt; see the notes after the results.", "values": {"filled_shells": {"In 5s": {"electrons_per_atom": 1.7, "centre_eV": -5.43, "lower_mark_eV": -6.9, "upper_mark_eV": -2.2}, "In 5p": {"electrons_per_atom": 3.5, "centre_eV": -1.67, "lower_mark_eV": -3.8, "upper_mark_eV": -0.4}}, "states_at_the_fermi_level_per_eV_per_atom": 0.5, "mean_states_per_eV_per_atom_in_ranges_from_the_fermi_level": {"−1.5 to 0 eV": 0.54, "−0.3 to 0 eV": 0.44, "0 to 0.3 eV": 0.57, "0 to 1.5 eV": 0.5}, "shares_at_the_fermi_level_percent": {"Sr 4d": 39, "In 5p": 36, "In 5s": 3, "the rest": 22}, "states_at_the_fermi_level_per_eV_per_atom_of_its_element": {"Sr 4d": 0.68, "In 5s": 0.045, "In 5p": 0.62}}, "structure": {"cell": {"a": 11.967, "b": 4.898, "c": 7.749, "beta": 113.6}, "sites": [["Sr", "4i", 0.3514, 0, 0.2268], ["Mg", "2a", 0, 0, 0], ["Mg", "4i", 0.1159, 0, 0.4309], ["In", "4i", 0.3578, 0, 0.7734]], "relaxed_in": "r²SCAN", "starting_structure": "a calculated one from the Alexandria database"}, "ground_state": {"method": "r²SCAN", "program": "our DFT code", "energy_above_hull_meV_per_atom": 49, "magnetic_order": "ferromagnetic", "kind_of_order_is_decided_in_this_method": false}, "notes_on_the_results": {"notes": ["Within 1.5 eV of the Fermi level the density of states, per eV and atom and averaged over about 0.1 eV, is highest (0.66) at −0.70 eV. Within 1.5 eV of the Fermi level it is lowest (0.40) at the upper end of that range.", "The remaining notes are on the crystal's structure and ground state.", "The magnetic order is undecided, since no order with opposed spins was tried. DFT often gives a metal weak moments that the real one lacks, so this one's may not be real."]}, "run_times": {"this_property": ["Our DFT code, r²SCAN single point with density of states, 4 runs (7 atoms, 320 k-points, 2,250-point k-mesh for the density of states, spin-polarised): 78 s to 1.7 min each on 16 vCPUs (AMD EPYC), summing to 5.9 min.", "Of these, the runs added for the analysis of the shells (methods run: r²SCAN) used 46 vCPU-minutes.", "Of these, the runs added for the analysis of the Fermi level (methods run: r²SCAN) used 49 vCPU-minutes.", "A calculation may also rest on runs that weren't added for it."]}}